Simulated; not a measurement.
{"formula": "CsAlBr4", "space_group": "Pnma", "property": "Bader charges", "method": {"name": "r²SCAN+rVV10, with Bader's analysis of the density", "program": "our DFT code", "known_error": "In our tests on over 100 crystals, our DFT code's and VASP's mean charges of an element differed by 0.01 e in the median, and by about 0.3 e at most, in perchlorates, where our DFT code's match a calculation with all the electrons."}, "notes": ["A Bader charge is not an oxidation state: in a salt it's usually smaller, and in an alloy it also counts how the atoms share the space.", "Our own script averages the atoms' charges, and gives any maximum of the density on a bond between two like atoms of a non-metal or metalloid to those atoms.", "The remaining notes are on the crystal's structure and ground state.", "The gap of a halide in r²SCAN+rVV10 is typically 25 to 35% too narrow, by our tests."], "caution": "The crystal's structure or ground state is in some doubt; see the notes after the results.", "structure": {"cell": {"a": 12.082, "b": 7.404, "c": 9.791}, "sites": [["Cs", "4c", 0.1811, 0.25, 0.1731], ["Al", "4c", 0.0727, 0.25, 0.6926], ["Br", "4c", 0.2277, 0.25, 0.5555], ["Br", "4c", 0.4101, 0.25, 0.9291], ["Br", "8d", 0.0818, 0.0002, 0.8335]], "relaxed_in": "r²SCAN+rVV10", "starting_structure": "a measured one from the Crystallography Open Database"}, "values": {"mean_charges_e": {"Cs": 0.88, "Al": 2.37, "Br": -0.81}, "mean_basin_volumes_Å3": {"Cs": 40.2, "Al": 5.2, "Br": 43.1}}, "ground_state": {"method": "r²SCAN+rVV10", "program": "our DFT code", "energy_above_hull_meV_per_atom": 5, "magnetic_order": "none"}, "notes_on_the_results": {"notes": ["The remaining notes are on the crystal's structure and ground state.", "The crystal lies 5 meV per atom above another structure of this formula, one built by analogy with a form of CsTlBr₄, in space group P2_12_12_1."]}, "run_times": {"this_property": ["Our DFT code, r²SCAN+rVV10 single point with Bader charges (24 atoms, 54 k-points): 20 s on 16 vCPUs (AMD EPYC)."]}}